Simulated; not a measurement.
{"formula": "Ni7SnSb2", "space_group": "I4/mmm", "property": "Bader charges", "method": {"name": "r²SCAN, with Bader's analysis of the density", "program": "our DFT code", "known_error": "In our tests on over 100 crystals, our DFT code's and VASP's mean charges of an element differed by 0.01 e in the median, and by about 0.3 e at most, in perchlorates, where our DFT code's match a calculation with all the electrons."}, "notes": ["Sites are numbered by element in the order of the structure's list, and are given only where an element's atoms differ by 0.05 e or more.", "A Bader charge is not an oxidation state: in a salt it's usually smaller, and in an alloy it also counts how the atoms share the space.", "Our own script averages the atoms' charges, and gives any maximum of the density on a bond between two like atoms of a non-metal or metalloid to those atoms.", "Electrons between the atoms, as in an electride, count as an atom's unless the density has a maximum there.", "The values leave out spin–orbit coupling."], "values": {"mean_charges_e": {"Ni": -0.14, "Sn": 0.55, "Sb": 0.21}, "charges_of_unlike_sites_e": {"Ni1": -0.19, "Ni2": -0.09, "Ni3": -0.15}, "mean_basin_volumes_Å3": {"Ni": 12.7, "Sn": 14.8, "Sb": 20.1}}, "structure": {"cell": {"a": 3.685, "c": 21.209}, "sites": [["Ni", "2a", 0, 0, 0], ["Ni", "4d", 0, 0.5, 0.25], ["Ni", "8g", 0, 0.5, 0.086], ["Sn", "2b", 0, 0, 0.5], ["Sb", "4e", 0, 0, 0.1677]], "relaxed_in": "r²SCAN", "starting_structure": "a calculated one from the Alexandria database"}, "ground_state": {"method": "r²SCAN", "program": "our DFT code", "energy_above_hull_meV_per_atom": 82, "magnetic_order": "none"}, "run_times": {"this_property": ["Our DFT code, r²SCAN single point with Bader charges (10 atoms, 675 k-points): 40 s on 4 vCPUs (Intel Xeon)."]}}